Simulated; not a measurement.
{"material": "amorphous SiO₂/largely crystalline HfO₂ with an oxide layer of 75% P and 25% Y", "family": "dipole layers between amorphous silica and largely crystalline hafnia", "design": {"dopant": "P", "codopant": "Y", "share": 25}, "added_cations_1e14_per_cm2": {"P": 5.44, "Y": 1.81}, "method": "Learned potentials made this structure. NEP89 quenched the two films, and PET-MAD relaxed them, and then, with every mass set to 25 u, melted the middle of the stack at 5000 K, held it at 3200 K for 4.5 ps, cooled it to 1400 K in 9 ps and then to 100 K, and relaxed it. r²SCAN at 500 eV (PAW, Γ point, dipole correction) then relaxed it for up to 12 steps, towards 0.12 eV/Å. Atoms tagged 0 stayed where the potentials put them, and those tagged 2 moved as one body. The undoped stacks' and crystalline oxides' values were calculated beforehand in the DFT code, with the same PAW files. A threshold shift is the vacuum step of a blank, which is the same stack with a layer of HfO₂, less this stack's. Each film's order is measured by the strongest Bragg peak of its outermost 12 cations, which is 1 in a perfect crystal. With only that many atoms, even a glass has a sizeable peak by chance. They are mostly atoms that are held during the melt, so either film can be less ordered nearer the layer. A cell counts only if a chain of bonds to oxygen joins the silica to the hafnia. By our own rule, a bond is within 1.25 times the sum of two covalent radii, or 3.1 Å for Ag, Cd, Hg, Tl, Pb, Bi and Po. This test wasn't applied to the blank's cells, or to those of the check against measurements. In trials with P alone, no chain of bonds joined the silica to the hafnia in 3 of 16 cells. The shift of such a cell is that of two separate faces with the oxide between them, and not of a bonded gate stack.", "check_against_measurements": "This method missed its check: for six elements, differences between mean shifts were 0.32 V off, where 0.25 was allowed and predicting no change gives 0.44. That supports a large change's direction, and not its size. The other quantities are unchecked. No measured shift was compared for P. Measured with Y alone, in other stacks: −0.14 V for 0.1 nm of its oxide, and −0.22 V for 0.7 nm (Zheng et al., IEEE Transactions on Electron Devices, 2022).", "limits": "There is no silicon channel, gate metal or fixed charge, and the layer was put at the interface by hand. The potentials have no explicit long-range electrostatics. PET-MAD's energies favour large dipoles more than r²SCAN's do, so it probably exaggerates differences between layers. The slab's free faces can set its gap. The melt's height is fixed by an assumed volume for each oxide, which the added thickness mostly repeats.", "zero_of_the_shifts": "The blank only adds HfO₂ to HfO₂, which should shift nothing, yet its vacuum step lies 0.26 ± 0.05 V from that of the stack with no layer, for an unknown cause. So the zero of these shifts is unsure by about that much, and those from the blank were mostly more negative than the measured ones.", "threshold_shift_of_all_cells_V": {"mean": -0.42, "standard_error": 0.111, "cells": 114, "mean_from_the_stack_with_no_layer": -0.139}, "left_out_of_the_mean_because": "the gap was under 0.2 eV", "r2SCAN": {"vacuum_step_hafnia_less_silica_eV": -1.687, "slab_gap_eV": 0.032, "highest_filled_state_shares": {"O": 0.96, "Si": 0.01, "Hf": 0.01, "Y": 0.0, "P": 0.03}, "lowest_empty_state_shares": {"O": 0.97, "Si": 0.0, "Hf": 0.03, "Y": 0.0, "P": 0.0}, "threshold_shift_V": -0.699, "largest_force_left_eV_per_angstrom": 1.363, "dopants": {"P": {"effective_coordination_number": 3.75, "oxygen_bond_angstrom": 1.539, "share_of_its_oxygens_on_Si": 0.22, "share_of_its_oxygens_on_Hf": 0.57}, "Y": {"effective_coordination_number": 4.9, "oxygen_bond_angstrom": 2.23, "share_of_its_oxygens_on_Si": 0.36, "share_of_its_oxygens_on_Hf": 0.36}}, "strongest_Bragg_peak_of_the_outermost": {"Hf": 1.0, "Si": 0.48}, "fewest_bonds_to_cut_to_part_the_films": 5, "Si_O_Si_bridges": 42, "oxygens_on_one_Si": 11, "O_O_bonds": 0}, "structure_from_the_learned_potentials": {"cell_angstrom": [10.5, 10.5, 30.0], "elements": "O Si Si Si O O O Si O O O Si Si O Si O Si Si Si O Si O O Si O O O Si Si O O O O O Si O O Si O O Si O O O O Si O O Si O O O O Si O Si O O O Si Si O O Si O O O O O O O O Hf O O Hf O O O O Hf O O Hf Hf O Hf O O O Hf O Hf O O O O O Hf O Hf O O O Hf O O Hf O O Hf Hf O O Hf O O O O Hf Hf O O O O Hf O Hf O O Hf O O O Hf O O O Hf O Hf O O Hf O O Y O O O P P O O O O P O Y O O O P O O O O O P P", "tags": "11100011111001000110111001011001110001011000001100101011000001110010000121212211121221122211111221212111221211112122221122111122221211222222112111111111111111111111111111", "positions_angstrom": [[5.864, 2.394, 11.891], [3.981, 5.043, 11.072], [6.695, 7.005, 9.071], [1.159, 3.825, 5.925], [6.919, 7.622, 5.941], [6.469, 1.469, 6.162], [9.885, 4.466, 9.932], [8.275, 4.375, 10.282], [1.16, 3.221, 13.493], [9.896, 1.491, 12.646], [6.76, 9.012, 15.327], [8.874, 3.632, 6.25], [10.361, 4.846, 8.426], [4.982, 0.29, 13.442], [3.841, 4.795, 5.729], [1.033, 4.197, 7.512], [7.846, 0.888, 6.839], [8.352, 1.345, 9.781], [3.408, 9.936, 10.175], [4.77, 3.497, 5.33], [6.394, 3.809, 12.537], [9.95, 0.995, 9.867], [9.803, 8.231, 14.125], [8.081, 8.376, 6.824], [1.217, 0.791, 8.162], [7.817, 4.262, 11.824], [1.856, 8.238, 7.342], [8.855, 0.27, 12.346], [0.554, 10.443, 9.352], [8.982, 2.022, 6.544], [10.392, 9.069, 8.794], [5.322, 4.947, 11.946], [8.056, 0.051, 13.695], [5.897, 7.809, 10.277], [2.26, 1.358, 7.059], [3.602, 4.779, 7.328], [3.718, 9.927, 8.552], [0.2, 2.017, 13.949], [2.317, 4.683, 5.136], [7.937, 2.902, 9.655], [4.668, 1.393, 12.364], [7.567, 8.204, 8.384], [1.594, 2.268, 5.91], [10.159, 4.002, 5.299], [4.715, 6.122, 5.407], [6.066, 3.047, 6.213], [3.76, 6.601, 10.521], [7.831, 0.663, 11.146], [0.318, 7.854, 7.818], [0.245, 6.421, 8.592], [1.794, 10.045, 10.347], [8.157, 9.908, 6.283], [3.559, 2.427, 12.999], [4.162, 3.597, 8.27], [9.674, 2.765, 14.985], [7.874, 10.132, 15.243], [7.372, 3.883, 5.688], [3.384, 2.216, 7.871], [7.768, 0.681, 8.425], [3.17, 9.232, 7.176], [5.41, 7.195, 6.417], [4.045, 4.052, 9.791], [7.469, 5.69, 9.625], [2.644, 3.717, 13.241], [5.585, 6.609, 7.932], [2.811, 0.039, 6.282], [4.122, 0.638, 10.967], [9.612, 7.793, 6.697], [8.996, 4.578, 7.573], [4.389, 8.449, 6.485], [5.712, 3.369, 7.785], [0.487, 4.136, 16.692], [4.146, 10.482, 24.435], [4.656, 7.986, 12.452], [5.618, 10.483, 23.05], [8.362, 0.724, 17.879], [2.853, 8.739, 24.807], [8.138, 6.981, 22.856], [8.875, 9.361, 18.862], [1.675, 8.692, 21.132], [1.403, 4.854, 18.428], [8.141, 3.482, 22.857], [0.981, 8.57, 17.096], [4.146, 3.482, 24.438], [6.73, 5.235, 23.341], [4.582, 9.149, 17.053], [3.038, 6.808, 20.764], [5.613, 6.983, 23.048], [0.047, 1.732, 24.858], [0.046, 8.733, 24.86], [9.659, 5.889, 20.49], [9.015, 1.532, 19.756], [5.587, 0.084, 20.515], [7.44, 1.018, 16.04], [2.194, 3.076, 19.096], [2.892, 10.483, 22.849], [5.294, 8.731, 24.863], [4.323, 9.133, 20.955], [9.398, 3.482, 24.438], [2.669, 8.95, 15.283], [1.479, 5.237, 23.336], [1.14, 0.094, 19.201], [2.639, 7.982, 18.955], [3.1, 4.696, 14.494], [1.483, 1.734, 23.335], [0.362, 6.985, 23.045], [1.316, 5.659, 21.178], [6.733, 1.732, 23.343], [3.154, 5.385, 19.265], [9.249, 9.939, 16.143], [2.91, 7.896, 16.935], [0.656, 8.604, 19.155], [5.618, 3.483, 23.051], [8.007, 7.024, 19.524], [1.482, 8.735, 23.333], [0.367, 10.484, 23.044], [0.044, 5.234, 24.86], [5.291, 5.234, 24.864], [4.595, 4.385, 16.478], [0.442, 2.057, 19.582], [9.396, 6.983, 24.437], [8.144, 10.476, 22.857], [10.298, 4.071, 19.541], [5.548, 3.571, 19.765], [6.3, 10.373, 18.468], [2.689, 10.496, 20.684], [2.89, 3.485, 22.854], [9.4, 10.48, 24.437], [8.104, 5.235, 24.811], [8.107, 1.735, 24.812], [0.658, 9.408, 15.149], [2.85, 5.238, 24.807], [3.988, 0.218, 18.901], [4.126, 1.481, 20.99], [6.731, 8.733, 23.341], [2.886, 6.992, 22.851], [0.365, 3.485, 23.045], [2.854, 1.735, 24.806], [4.143, 6.984, 24.436], [5.294, 1.732, 24.863], [3.814, 3.684, 20.526], [0.896, 0.829, 14.751], [8.104, 8.732, 24.814], [7.448, 3.047, 20.061], [8.056, 4.808, 20.762], [1.258, 9.047, 13.115], [6.355, 2.981, 16.169], [6.441, 3.714, 14.113], [2.686, 4.672, 11.936], [6.763, 1.586, 21.24], [4.912, 0.023, 17.683], [8.322, 8.425, 19.998], [0.053, 7.071, 11.894], [9.956, 2.028, 17.381], [1.421, 1.611, 21.246], [9.596, 9.399, 11.882], [9.734, 3.301, 16.449], [7.224, 2.352, 18.193], [4.82, 8.962, 14.478], [4.271, 5.398, 21.439], [4.273, 6.749, 15.512], [2.472, 5.807, 16.699], [10.471, 8.298, 12.692], [8.427, 4.0, 16.649], [7.199, 9.078, 20.818], [4.879, 1.152, 16.708], [0.257, 6.542, 18.869], [9.685, 8.168, 20.758], [4.48, 7.936, 10.972], [3.689, 5.347, 15.779]]}, "structure_after_r2SCAN": {"cell_angstrom": [10.5, 10.5, 30.0], "elements": "O Si Si Si O O O Si O O O Si Si O Si O Si Si Si O Si O O Si O O O Si Si O O O O O Si O O Si O O Si O O O O Si O O Si O O O O Si O Si O O O Si Si O O Si O O O O O O O O Hf O O Hf O O O O Hf O O Hf Hf O Hf O O O Hf O Hf O O O O O Hf O Hf O O O Hf O O Hf O O Hf Hf O O Hf O O O O Hf Hf O O O O Hf O Hf O O Hf O O O Hf O O O Hf O Hf O O Hf O O Y O O O P P O O O O P O Y O O O P O O O O O P P", "tags": "11100011111001000110111001011001110001011000001100101011000001110010000121212211121221122211111221212111221211112122221122111122221211222222112111111111111111111111111111", "positions_angstrom": [[5.835, 2.36, 11.87], [3.934, 5.007, 11.082], [6.685, 7.011, 9.069], [1.159, 3.825, 5.925], [6.919, 7.622, 5.941], [6.469, 1.469, 6.162], [9.873, 4.474, 9.942], [8.257, 4.374, 10.275], [1.022, 3.065, 13.346], [9.681, 1.365, 12.74], [6.521, 8.842, 15.304], [8.874, 3.632, 6.25], [10.361, 4.846, 8.426], [4.948, 0.294, 13.459], [3.841, 4.795, 5.729], [1.033, 4.197, 7.512], [7.846, 0.888, 6.839], [8.341, 1.344, 9.765], [3.391, 9.9, 10.152], [4.77, 3.497, 5.33], [6.358, 3.781, 12.512], [9.937, 0.99, 9.898], [9.87, 8.07, 13.892], [8.081, 8.376, 6.824], [1.217, 0.791, 8.162], [7.784, 4.241, 11.822], [1.856, 8.238, 7.342], [8.722, 0.141, 12.272], [0.546, 10.448, 9.344], [8.982, 2.022, 6.544], [10.392, 9.069, 8.794], [5.274, 4.915, 11.96], [7.895, -0.312, 13.55], [5.863, 7.794, 10.282], [2.26, 1.358, 7.059], [3.602, 4.779, 7.328], [3.718, 9.927, 8.552], [0.057, 1.939, 13.965], [2.317, 4.683, 5.136], [7.932, 2.898, 9.66], [4.639, 1.355, 12.326], [7.567, 8.204, 8.384], [1.594, 2.268, 5.91], [10.159, 4.002, 5.299], [4.715, 6.122, 5.407], [6.066, 3.047, 6.213], [3.737, 6.556, 10.516], [7.747, 0.603, 11.078], [0.318, 7.854, 7.818], [0.245, 6.421, 8.592], [1.783, 10.039, 10.341], [8.157, 9.908, 6.283], [3.476, 2.359, 12.906], [4.162, 3.597, 8.27], [9.586, 2.771, 14.998], [7.645, 9.937, 15.114], [7.372, 3.883, 5.688], [3.384, 2.216, 7.871], [7.768, 0.681, 8.425], [3.17, 9.232, 7.176], [5.41, 7.195, 6.417], [3.994, 4.008, 9.81], [7.456, 5.699, 9.647], [2.515, 3.598, 13.19], [5.585, 6.609, 7.932], [2.811, 0.039, 6.282], [4.141, 0.569, 10.956], [9.612, 7.793, 6.697], [8.996, 4.578, 7.573], [4.389, 8.449, 6.485], [5.712, 3.369, 7.785], [0.294, 3.925, 16.91], [3.722, 10.027, 24.235], [4.564, 7.974, 12.429], [5.194, 10.028, 22.85], [8.066, 0.463, 17.755], [2.43, 8.285, 24.607], [7.714, 6.526, 22.656], [8.491, 9.025, 18.696], [1.24, 8.326, 20.955], [1.19, 4.69, 18.647], [7.718, 3.027, 22.657], [0.657, 8.272, 16.908], [3.722, 3.028, 24.238], [6.306, 4.78, 23.142], [4.315, 8.863, 16.99], [2.798, 6.838, 20.618], [5.189, 6.529, 22.848], [-0.377, 1.277, 24.658], [-0.377, 8.279, 24.66], [9.241, 5.587, 20.343], [8.755, 1.187, 19.678], [5.276, -0.388, 20.397], [7.242, 0.853, 15.884], [2.02, 2.875, 19.182], [2.469, 10.029, 22.649], [4.87, 8.276, 24.663], [3.93, 8.596, 20.792], [8.974, 3.027, 24.238], [2.436, 8.824, 15.213], [1.056, 4.782, 23.136], [0.789, -0.229, 19.009], [2.25, 7.798, 18.8], [2.847, 4.398, 14.608], [1.059, 1.28, 23.135], [-0.062, 6.531, 22.845], [0.993, 5.342, 20.779], [6.309, 1.278, 23.143], [3.152, 5.427, 19.156], [9.018, 9.739, 16.024], [2.634, 7.676, 16.798], [0.199, 8.289, 18.902], [5.194, 3.029, 22.851], [7.656, 6.655, 19.264], [1.058, 8.28, 23.133], [-0.057, 10.03, 22.844], [-0.379, 4.779, 24.66], [4.868, 4.779, 24.664], [4.504, 4.238, 16.468], [0.123, 1.771, 19.401], [8.972, 6.528, 24.238], [7.72, 10.022, 22.657], [9.966, 3.732, 19.518], [5.204, 3.063, 19.796], [6.027, 10.094, 18.359], [2.288, 10.076, 20.486], [2.467, 3.03, 22.654], [8.977, 10.026, 24.237], [7.68, 4.78, 24.611], [7.683, 1.28, 24.612], [0.464, 9.332, 15.084], [2.427, 4.784, 24.607], [3.71, -0.083, 18.82], [3.807, 0.949, 21.008], [6.308, 8.278, 23.141], [2.462, 6.538, 22.652], [-0.058, 3.03, 22.845], [2.43, 1.281, 24.606], [3.719, 6.53, 24.236], [4.871, 1.278, 24.664], [3.5, 2.934, 20.63], [0.729, 0.778, 14.843], [7.68, 8.278, 24.614], [7.153, 2.669, 20.021], [7.665, 4.486, 20.662], [1.179, 9.309, 13.027], [6.2, 2.833, 16.081], [6.383, 3.639, 14.093], [2.639, 4.678, 11.991], [6.436, 1.104, 21.053], [4.641, -0.252, 17.583], [7.933, 8.043, 19.788], [0.45, 7.24, 11.697], [9.692, 1.781, 17.321], [1.129, 1.226, 21.046], [9.562, 9.331, 11.727], [9.548, 3.149, 16.504], [6.961, 2.078, 18.122], [4.588, 8.953, 14.401], [3.811, 5.049, 20.998], [3.951, 6.547, 15.437], [2.332, 5.528, 16.848], [10.562, 8.385, 12.527], [8.226, 3.82, 16.7], [6.772, 8.606, 20.615], [4.604, 0.866, 16.611], [-0.134, 6.269, 18.697], [9.254, 7.82, 20.601], [4.429, 7.909, 10.936], [3.492, 5.121, 15.817]]}, "notes_on_the_results": {"note": "This is one small cell. Its step scatters from cell to cell by 0.6 to 1.2 V, depending on the layer, so only the mean of many is a prediction. A state's shares are as the DFT code divides it among the atoms, and another division would give other shares. In 26 of the 114 cells in the mean, cutting 3 bonds or fewer would part the two films. The other 88 have a mean shift of −0.44 ± 0.13 V."}, "run_times": ["melt and quench of 2 cells with the learned potential PET-MAD, 64 runs (170 atoms): 2,610 to 5,539 s each on 4 vCPUs (AMD EPYC, Intel Xeon).", "r²SCAN relaxation, 128 runs (170 atoms): 126 to 662 s each on 16 vCPUs (AMD EPYC, Intel Xeon).", "HSE06 single point, 3 runs (170 atoms): 481 to 887 s each on 16 vCPUs (AMD EPYC, Intel Xeon)."]}